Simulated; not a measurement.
{"formula": "Tl3In3CrBr8", "space_group": "C2/m", "property": "Bader charges", "method": {"name": "r²SCAN+U+rVV10 (U = 1 eV on Cr), with Bader's analysis of the density", "program": "our DFT code", "known_error": "In our tests on over 100 crystals, our DFT code's and VASP's mean charges of an element differed by 0.01 e in the median, and by about 0.3 e at most, in perchlorates, where our DFT code's match a calculation with all the electrons."}, "notes": ["A Bader charge is not an oxidation state: in a salt it's usually smaller, and in an alloy it also counts how the atoms share the space.", "Our own script averages the atoms' charges, and gives any maximum of the density on a bond between two like atoms of a non-metal or metalloid to those atoms.", "The values leave out spin–orbit coupling.", "The remaining notes are on the crystal's structure and ground state.", "In our tests on five chlorides and bromides, the gap in r²SCAN with a U was up to 1.5 eV too narrow.", "r²SCAN+U+rVV10 can choose the wrong magnetic order, or give one to a crystal that really has none.", "With a U, an order of the d orbitals can distort a crystal far more than it really does."], "caution": "The crystal's structure or ground state is in some doubt; see the notes after the results.", "structure": {"cell": {"a": 15.941, "b": 9.17, "c": 9.192, "beta": 125.2}, "sites": [["Tl", "2a", 0, 0, 0], ["Tl", "4f", 0.25, 0.25, 0.5], ["In", "2d", 0, 0.5, 0.5], ["In", "4e", 0.25, 0.25, 0], ["Cr", "2c", 0, 0, 0.5], ["Br", "4i", 0.2326, 0, 0.7351], ["Br", "4i", 0.2511, 0, 0.2493], ["Br", "8j", 0.0003, 0.2003, 0.6996]], "relaxed_in": "r²SCAN+U+rVV10 (U = 1 eV on Cr)", "starting_structure": "a calculated one from the Alexandria database"}, "values": {"mean_charges_e": {"Tl": 0.67, "In": 0.73, "Cr": 1.29, "Br": -0.69}, "mean_basin_volumes_Å3": {"Tl": 32.9, "In": 31.8, "Cr": 13.2, "Br": 37.5}}, "ground_state": {"method": "r²SCAN+U+rVV10", "program": "our DFT code", "energy_above_hull_meV_per_atom": 80, "magnetic_order": "antiferromagnetic", "kind_of_order_is_decided_in_this_method": false}, "notes_on_the_results": {"notes": ["The basins leave out 8% of the cell, where the density is under 0.001 electrons per bohr³.", "The remaining notes are on the crystal's structure and ground state.", "The crystal's relaxation began in space group R-3m with 15 atoms in the primitive cell, and didn't keep that symmetry.", "The magnetic order is undecided, since the lowest states are too close to rank with confidence. The spins lie 9.2 Å or more apart and hardly couple, so they would be paramagnetic at all but the lowest temperatures.", "The gap depends on the order: in r²SCAN+U+rVV10 and on the same k-points, another state, with a net moment of 4.0 μB per formula unit, has a gap that is 0.20 eV narrower."]}, "run_times": {"this_property": ["Our DFT code, r²SCAN+U+rVV10 single point with Bader charges (30 atoms, 32 k-points, spin-polarised): 2.6 min on 16 vCPUs (Intel Xeon)."]}}